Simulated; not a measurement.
{"formula": "Ti4SbN2S", "space_group": "P-6m2", "property": "orbital make-up of the electronic states", "method": {"name": "r²SCAN, with Löwdin's projections of the states", "program": "our DFT code", "known_error": "In our tests on 61 crystals, our DFT code and VASP agreed within 0.05 eV on a centre and 1 point on a share nine times in ten, but another choice of orbitals often changes a share by 10 to 60% of itself, and typically moves a centre by 0.1 eV, or by 0.3 for an early metal's d and 0.7 for a metal's p."}, "notes": ["Our DFT code projects the states on free atoms' orbitals, made orthogonal by Löwdin's method, and our own script averages over energy, so counts and shares are approximate.", "A shell's centre is the mean energy of the middle 80% of its filled states, over all its element's atoms, and its marks are the means around their 10% and 90% points. Its count includes its share of the bonds, so a formally empty shell has one too.", "What a shell has below the lowest energy that is counted, as in the 2s bands of N, O and F, is left out, so its count can be short.", "Energies are from the Fermi level, and states are counted down to −12 eV, or −17 for Sb 5s. A shell may have gaps between its marks, so its centre is a mean and needn't be a level. Weight in a distant band can pull a mark far out, and the centre too.", "Densities of states are of both spins, and are converged to about 5%, except beside narrow peaks and in dips. Those at the Fermi level are averaged over about 0.1 eV, so beside a steep edge they take in its tail.", "The rest of the states lies in shells that aren't named, such as most elements' outer s, or in no orbital, as between the atoms. Most metals' empty p shells aren't projected on, so their neighbours' counts and shares take in part of that weight.", "These states are calculated without spin–orbit coupling, which would split Sb 5p."], "structure": {"cell": {"a": 3.226, "c": 11.811}, "sites": [["Ti", "2g", 0, 0, 0.3557], ["Ti", "2h", "1/3", "2/3", 0.1827], ["Sb", "1a", 0, 0, 0], ["N", "2i", "2/3", "1/3", 0.2683], ["S", "1d", "1/3", "2/3", 0.5]], "relaxed_in": "r²SCAN", "starting_structure": "a calculated one from the Open Quantum Materials Database"}, "values": {"filled_shells": {"Ti 3d": {"electrons_per_atom": 2.8, "centre_eV": -2.81, "lower_mark_eV": -6.2, "upper_mark_eV": -0.3}, "Sb 5s": {"electrons_per_atom": 1.6, "centre_eV": -10.21, "lower_mark_eV": -12.6, "upper_mark_eV": -5.6}, "Sb 5p": {"electrons_per_atom": 3.5, "centre_eV": -3.86, "lower_mark_eV": -7.3, "upper_mark_eV": -0.9}, "N 2p": {"electrons_per_atom": 4.2, "centre_eV": -5.48, "lower_mark_eV": -6.7, "upper_mark_eV": -4.3}, "S 3p": {"electrons_per_atom": 4.7, "centre_eV": -5.24, "lower_mark_eV": -7.2, "upper_mark_eV": -3.2}}, "states_at_the_fermi_level_per_eV_per_atom": 0.47, "mean_states_per_eV_per_atom_in_ranges_from_the_fermi_level": {"−1.5 to 0 eV": 0.44, "−0.3 to 0 eV": 0.6, "0 to 0.3 eV": 0.34, "0 to 1.5 eV": 0.71}, "shares_at_the_fermi_level_percent": {"Ti 3d": 81, "Sb 5p": 10, "N 2p": 3, "S 3p": 2, "the rest": 3}, "states_at_the_fermi_level_per_eV_per_atom_of_its_element": {"Ti 3d": 0.76, "Sb 5s": 0.013, "Sb 5p": 0.38, "N 2p": 0.061, "S 3p": 0.083}}, "ground_state": {"method": "r²SCAN", "program": "our DFT code", "energy_above_hull_meV_per_atom": 69, "magnetic_order": "none"}, "notes_on_the_results": {"notes": ["Within 1.5 eV of the Fermi level the density of states, per eV and atom and averaged over about 0.1 eV, is highest (1.16) at +1.25 eV. Within 1.5 eV of the Fermi level it is lowest (0.31) at −1.05 eV."]}, "run_times": {"this_property": ["Our DFT code, r²SCAN single point with density of states (8 atoms, 507 k-points, 3,174-point k-mesh for the density of states): 37 s on 4 vCPUs (AMD EPYC)."]}}